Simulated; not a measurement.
{"film": "amorphous HfSiO₄", "guest": "Al", "charge": "+3", "method": "Plane-wave PAW DFT in our DFT code, at Γ, in fixed periodic cells with one added atom of the guest. Many starts were proposed by a learned potential, and r²SCAN found every structure here, with a cutoff of 330 eV, coarse grids and a held total spin. Energies are single points at those structures, with a free spin and the program's search for lower electronic states, in r²SCAN, r²SCAN+rVV10 and PBEsol at 570 eV, and in HSE06 and DD-PBE0 at 510 eV. (The cutoffs are smooth, and the program's warnings quote their upper ends, 10% higher.) Another method may prefer another site, spin or path than r²SCAN's. DD-PBE0 is PBE0 with 1/ε∞ of exact exchange, here 0.33. A full shell with a wide gap was tested for a magnetic state only in r²SCAN. There is no spin–orbit coupling, and no thermal or zero-point term. A cell's highest filled and lowest empty Kohn–Sham levels are given where they lie at the guest, shifted for its images, which can put them outside the gap.", "cells": "The film is modelled by 6 periodic cells, with no surface, which were chosen from 8 for a low energy, a wide gap and few dangling bonds. First the learned potential PET-MAD-S 1.6 quenched them from the melt at a median rate of about 70 K/ps, with springs to keep hot anions from pairing. r²SCAN, in an earlier build of our DFT code, then aged each by keeping whichever of over 100 local disturbances lowered it, and r²SCAN+rVV10 relaxed it to zero stress. This record uses 3 of them.", "check_against_measurements": "This film and charge haven't been checked. In the method's main check, which it missed, singly charged ions' barriers in SiO₂ and As₂Se₃ were about a quarter too low. Six looser comparisons were from 56% too low to 31% too high, and four disputed or doubtful measurements were missed by factors of 2 to 9.", "known_errors": "Cells' barriers scatter by a median 21% of their mean. A missed chain leaves a barrier too high, and a missed site too low. Searched twice as hard from another seed, 11 barriers under 2.8 eV moved by a mean of 7% (37% at worst). Higher ones are usually too high: 11 moved by a mean of 12% (39% at worst), mostly downwards. The RPA, at r²SCAN's structures, differed from 113 full shells' barriers by a mean of 4%, and VASP's r²SCAN from 14 barriers by 1%. In cells four times as large, 9 barriers at charge +1 moved by a mean of 1.4%, and 3 other saddles weren't found again. Real films have rarer and deeper traps, and other defects, than a few small cells do.", "film_alone": {"atoms_in_a_cell": {"Hf": 18, "O": 72, "Si": 18}, "density_g_per_cm3": 5.52, "r²SCAN_permittivity_at_Γ_as_a_median_of_three_cells": {"static": 8.7, "optical": 3.03}, "gap_at_Γ_eV": {"r²SCAN": 4.81, "r²SCAN+rVV10": 4.77, "PBEsol": 4.25, "HSE06": 5.96, "DD-PBE0": 7.52}}, "definitions": "A cell's barrier is the highest top on the lowest chain of hops found that takes the guest from its lowest site to a site at least 10 Å away, and counts from the lowest site. The search, in r²SCAN, pulled the guest from the low sites in many directions, ran elastic bands between some of them, converged the saddles that mattered, and relaxed to both sides of each. The other methods were run only at the first site and r²SCAN's one or two highest tops, so they can miss their own highest. It's that atom's own barrier, with no field and no other defect. The charge is the whole cell's, and the barrier has no correction for its images. The film's strain energy is that of its atoms as they stand, with the guest taken away, over the untouched film. Its lasting change compares the last site with the first, each emptied and relaxed. Two of the film's atoms count as bonded up to 0.33 Å over their covalent radii's sum, unless both are Si, Ge, B or P and they share two or more N, O or C neighbours. A bond is listed as broken or made only if their distance also changes by over 0.5 Å, and a metal's contacts with metals, Si or Ge aren't listed.", "this_charge's_mean_energy_over_the_stablest_at_mid-gap_eV": {"r²SCAN": 0.0, "HSE06": 0.0}, "mean_barrier_eV": {"r²SCAN": 2.9, "r²SCAN+rVV10": 2.91, "PBEsol": 2.8, "HSE06": 2.96, "DD-PBE0": 3.02}, "methods_spread_percent_of_r²SCAN's": 8, "methods_agree_on_the_cells'_order": false, "rates": {"about": "log₁₀ of the rate a second of such a move, from each method's mean barrier, with an assumed prefactor of 10¹³ a second, no field, and the film and the charge unchanged. An error of 0.2 eV is 1.5 powers of ten at 400 °C.", "100 °C": {"r²SCAN": -26.2, "r²SCAN+rVV10": -26.3, "PBEsol": -24.8, "HSE06": -27.0, "DD-PBE0": -27.8, "r²SCAN's_slowest_and_fastest_cells": [-30.5, -17.7]}, "400 °C": {"r²SCAN": -8.7, "r²SCAN+rVV10": -8.8, "PBEsol": -8.0, "HSE06": -9.2, "DD-PBE0": -9.6, "r²SCAN's_slowest_and_fastest_cells": [-11.1, -4.0]}}, "by_cell": {"cell 1": {"search": "7 paths that a learned potential proposed, 416 pulls and 17 bands met 218 sites and 57 converged saddles, in 17,795 force calls, of which the last 1,406 gained little or nothing.", "barrier_eV": {"r²SCAN": 3.22, "r²SCAN+rVV10": 3.21, "PBEsol": 3.11, "HSE06": 3.28, "DD-PBE0": 3.33, "RPA on r²SCAN's orbitals, at Γ only, with a screening cutoff of 400 eV": 3.29}, "r²SCAN": {"lowest_site": {"film's_bonds_changed": {"broken": {"Hf–O": 4}, "made": {"Hf–O": 5}}, "neighbours_Å": "O 1.75, O 1.79, O 1.80, O 1.96, O 2.04", "guest's_Bader_charge_e": 2.59, "cell's_moment_μB": 0, "film's_strain_energy_eV": 5.9, "atoms_within_3.6_Å_of_the_guest_xyz": "O 0.58 1.55 -0.60; O 1.49 -0.94 0.33; O -1.28 -0.96 0.81; O -0.25 -0.44 -1.89; O 0.34 0.85 1.83; Si -1.38 -2.53 0.24; Hf 1.24 1.05 -2.52; Si 1.61 -2.56 -0.04; Hf 1.23 2.56 1.16; O 0.12 -3.14 0.22; Hf -1.35 0.08 2.86; Hf 2.17 -0.47 2.34; Si -1.32 -1.60 -2.50; O -1.96 -2.39 -1.25; O 2.96 1.33 1.42; O 0.27 -1.17 3.36"}, "highest_top": {"distance_from_the_lowest_site_Å": 10.6, "film's_bonds_changed_since_then": {"broken": {"Hf–O": 2}, "made": {"Hf–O": 1}}, "neighbours_Å": "O 1.76, O 1.78, O 1.81, O 1.83", "guest's_Bader_charge_e": 2.58, "cell's_moment_μB": 0, "film's_strain_energy_eV": 5.86, "atoms_within_3.6_Å_of_the_guest_xyz": "O 0.17 0.47 1.69; O -0.82 1.16 -1.07; O 1.00 -1.49 0.26; O 1.52 0.90 -0.48; Si 0.71 1.90 -1.52; O -2.17 -0.73 1.25; Hf -0.08 -1.80 2.20; Hf 2.40 0.90 1.50; Si 2.60 -1.86 -0.14; Si -2.39 1.91 -1.15; O 0.15 -1.65 -2.82; O -1.27 -2.98 0.84; O -3.31 0.72 -0.55; Si -0.26 1.74 2.95; O 0.86 1.57 -3.05; O 2.64 -1.58 -1.74; O 1.93 -0.78 2.87; Si -3.38 0.35 1.02; O 0.73 3.35 -0.93"}, "hops": [{"top_eV": 2.06, "neighbours_at_the_top_Å": "O 1.78, O 1.82, O 1.88, O 2.03", "next_site_eV": 1.36, "neighbours_there_Å": "O 1.79, O 1.81, O 1.84, O 1.93", "guest_moves_Å": 2.7, "film's_largest_move_Å": 1.5, "lesser_sites_passed": 1}, {"top_eV": 2.38, "neighbours_at_the_top_Å": "O 1.74, O 1.77, O 1.84", "next_site_eV": 1.43, "neighbours_there_Å": "O 1.79, O 1.79, O 1.80, O 1.92", "guest_moves_Å": 2.0, "film's_largest_move_Å": 0.9, "lesser_sites_passed": 1}, {"top_eV": 2.34, "neighbours_at_the_top_Å": "O 1.79, O 1.81, O 2.02, O 2.04, O 2.26, O 2.31", "next_site_eV": 0.37, "neighbours_there_Å": "O 1.73, O 1.79, O 1.79, O 1.83", "guest_moves_Å": 1.6, "film's_largest_move_Å": 1.8, "lesser_sites_passed": 2}, {"top_eV": 1.31, "neighbours_at_the_top_Å": "O 1.74, O 1.79, O 1.95, O 1.97, O 2.45", "next_site_eV": 0.67, "neighbours_there_Å": "O 1.78, O 1.79, O 1.81, O 1.85", "guest_moves_Å": 1.6, "film's_largest_move_Å": 1.3, "lesser_sites_passed": 1}, {"top_eV": 2.48, "neighbours_at_the_top_Å": "O 1.69, O 1.74, O 1.75", "next_site_eV": 1.72, "neighbours_there_Å": "O 1.71, O 1.77, O 1.78, O 1.82", "guest_moves_Å": 2.8, "film's_largest_move_Å": 1.0, "lesser_sites_passed": 1}, {"top_eV": 3.22, "neighbours_at_the_top_Å": "O 1.76, O 1.78, O 1.81, O 1.83", "next_site_eV": 2.34, "neighbours_there_Å": "O 1.78, O 1.82, O 1.86, O 1.86, O 2.09", "guest_moves_Å": 4.3, "film's_largest_move_Å": 1.4, "lesser_sites_passed": 6}], "film's_bonds_changed_at_the_end": {"broken": {"Hf–O": 1, "Si–O": 1}}, "lasting_change_in_the_film_eV": 0.0}}, "cell 2": {"search": "7 paths that a learned potential proposed, 456 pulls (25 of them drawing together atoms of the film that had lost a bond) and 12 bands met 199 sites and 48 converged saddles, in 16,596 force calls, of which the last 7,273 gained little or nothing.", "barrier_eV": {"r²SCAN": 3.22, "r²SCAN+rVV10": 3.23, "PBEsol": 3.05, "HSE06": 3.32, "DD-PBE0": 3.43}, "r²SCAN": {"lowest_site": {"film's_bonds_changed": {"broken": {"Hf–O": 6, "Si–O": 4}, "made": {"Hf–O": 7, "Si–O": 4}}, "neighbours_Å": "O 1.74, O 1.76, O 1.80, O 1.82", "guest's_Bader_charge_e": 2.59, "cell's_moment_μB": 0, "film's_strain_energy_eV": 7.99, "atoms_within_3.6_Å_of_the_guest_xyz": "O 0.10 -1.46 -0.95; O 1.53 0.34 0.81; O -0.49 1.40 -1.01; O -1.22 -0.06 1.34; Si -1.19 1.20 2.43; O -0.57 2.45 1.67; Si 0.97 -2.71 -1.39; O -2.30 -2.24 0.14; O 2.19 1.84 -1.73; Hf 3.13 1.19 -0.08; Hf 0.42 2.20 -2.67; Hf -3.26 -0.75 1.02; O -3.35 0.98 -0.04; Hf -2.34 2.51 -0.85"}, "highest_top": {"distance_from_the_lowest_site_Å": 9.2, "film's_bonds_changed_since_then": {"broken": {"Hf–O": 8, "Si–O": 3}, "made": {"Hf–O": 4, "Si–O": 3}}, "neighbours_Å": "O 1.68, O 1.77, O 1.80, O 2.46", "guest's_Bader_charge_e": 2.58, "cell's_moment_μB": 0, "film's_strain_energy_eV": 7.57, "atoms_within_3.6_Å_of_the_guest_xyz": "O 1.09 -1.18 0.48; O -0.29 1.75 0.09; O -1.26 -0.22 -1.26; O 0.92 -0.27 -2.26; O -1.73 -1.29 1.59; Si -0.51 -1.06 -2.48; Hf -2.21 1.79 -0.99; Si 0.97 -2.65 1.16; Si -0.04 3.11 1.10; O -2.47 1.33 2.00; O 0.55 2.52 2.46; O 2.81 1.75 1.40"}, "hops": [{"top_eV": 3.02, "neighbours_at_the_top_Å": "O 1.65, O 1.74, O 1.79", "next_site_eV": 1.12, "neighbours_there_Å": "O 1.72, O 1.72, O 1.81, O 1.86", "guest_moves_Å": 4.2, "film's_largest_move_Å": 2.4, "lesser_sites_passed": 4}, {"top_eV": 2.79, "neighbours_at_the_top_Å": "O 1.69, O 1.87, O 1.88, O 2.01, O 2.11, O 2.39", "next_site_eV": 1.27, "neighbours_there_Å": "O 1.70, O 1.70, O 1.83, O 1.85", "guest_moves_Å": 2.2, "film's_largest_move_Å": 1.4, "lesser_sites_passed": 1}, {"top_eV": 3.1, "neighbours_at_the_top_Å": "O 1.73, O 1.76, O 1.79, O 1.84", "next_site_eV": 0.23, "neighbours_there_Å": "O 1.77, O 1.78, O 1.81, O 1.81", "guest_moves_Å": 4.5, "film's_largest_move_Å": 1.1, "lesser_sites_passed": 4}, {"top_eV": 2.07, "neighbours_at_the_top_Å": "O 1.69, O 1.74, O 1.77, O 2.45, O 2.46", "next_site_eV": 1.04, "neighbours_there_Å": "O 1.73, O 1.77, O 1.80, O 1.82", "guest_moves_Å": 1.7, "film's_largest_move_Å": 1.4, "lesser_sites_passed": 2}, {"top_eV": 3.22, "neighbours_at_the_top_Å": "O 1.68, O 1.77, O 1.80, O 2.46", "next_site_eV": 2.14, "neighbours_there_Å": "O 1.72, O 1.79, O 1.84, O 1.91", "guest_moves_Å": 2.9, "film's_largest_move_Å": 1.5, "lesser_sites_passed": 6}, {"top_eV": 3.07, "neighbours_at_the_top_Å": "O 1.70, O 1.77, O 1.79", "next_site_eV": 1.49, "neighbours_there_Å": "O 1.76, O 1.78, O 1.86, O 1.97", "guest_moves_Å": 2.3, "film's_largest_move_Å": 1.1, "lesser_sites_passed": 2}], "film's_bonds_changed_at_the_end": {"broken": {"Hf–O": 7, "Si–O": 4}, "made": {"Hf–O": 6, "Si–O": 4}}, "lasting_change_in_the_film_eV": -2.42}}, "cell 3": {"search": "5 paths that a learned potential proposed, 479 pulls and 18 bands met 204 sites and 53 converged saddles, in 18,487 force calls, of which the last 3,799 gained little or nothing.", "barrier_eV": {"r²SCAN": 2.27, "r²SCAN+rVV10": 2.3, "PBEsol": 2.23, "HSE06": 2.27, "DD-PBE0": 2.31}, "r²SCAN": {"lowest_site": {"film's_bonds_changed": {"made": {"Hf–O": 1}}, "neighbours_Å": "O 1.81, O 1.86, O 1.90, O 1.93, O 2.13", "guest's_Bader_charge_e": 2.6, "cell's_moment_μB": 0, "film's_strain_energy_eV": 6.33, "atoms_within_3.6_Å_of_the_guest_xyz": "O 0.73 -1.18 -1.17; O -1.62 -0.89 -0.23; O 0.86 1.52 0.76; O -0.41 1.28 -1.38; O 0.34 -1.38 1.59; Hf -0.91 -2.37 -1.73; Si -3.14 -0.42 0.18; Hf 0.12 0.47 -3.16; Si 2.49 1.68 1.14; Hf -0.02 3.18 -0.52; O 2.06 0.70 -2.46; O -3.04 0.96 1.00; O 3.00 0.20 1.55; Si 1.40 -2.65 1.74"}, "highest_top": {"distance_from_the_lowest_site_Å": 10.0, "film's_bonds_changed_since_then": {"broken": {"Hf–O": 5}, "made": {"Hf–O": 2}}, "neighbours_Å": "O 1.71, O 1.79, O 1.87, O 1.93", "guest's_Bader_charge_e": 2.59, "cell's_moment_μB": 0, "film's_strain_energy_eV": 7.45, "atoms_within_3.6_Å_of_the_guest_xyz": "O 1.29 0.97 0.55; O -1.21 0.53 -1.22; O 0.35 -1.67 0.78; O -1.08 0.05 1.60; O 1.15 0.37 -2.16; Si -0.09 -1.12 2.28; Si 2.27 0.61 1.77; O -1.80 2.29 0.76; Hf -0.19 1.72 -2.50; O 1.23 -0.28 2.89; Hf -3.10 0.78 -0.26; O -0.12 3.10 -1.15; O 0.01 -3.07 -1.71"}, "hops": [{"top_eV": 1.64, "neighbours_at_the_top_Å": "O 1.80, O 1.85, O 1.90, O 1.97", "next_site_eV": 0.96, "neighbours_there_Å": "O 1.78, O 1.83, O 1.85, O 1.86", "guest_moves_Å": 1.4, "film's_largest_move_Å": 0.8, "lesser_sites_passed": 3}, {"top_eV": 1.68, "neighbours_at_the_top_Å": "O 1.70, O 1.73, O 1.75", "next_site_eV": 0.21, "neighbours_there_Å": "O 1.78, O 1.82, O 1.83, O 1.88", "guest_moves_Å": 2.8, "film's_largest_move_Å": 1.5, "lesser_sites_passed": 2}, {"top_eV": 1.89, "top_is": "the highest point of a pull or a band, as no saddle converged", "neighbours_at_the_top_Å": "O 1.83, O 1.85, O 1.88, O 2.01", "next_site_eV": 1.14, "neighbours_there_Å": "O 1.78, O 1.80, O 1.85, O 1.86", "guest_moves_Å": 3.4, "film's_largest_move_Å": 1.3, "lesser_sites_passed": 4}, {"top_eV": 1.89, "neighbours_at_the_top_Å": "O 1.70, O 1.71, O 1.75", "next_site_eV": 1.23, "neighbours_there_Å": "O 1.71, O 1.75, O 1.81, O 1.83", "guest_moves_Å": 0.8, "film's_largest_move_Å": 1.6, "lesser_sites_passed": 1}, {"top_eV": 2.07, "neighbours_at_the_top_Å": "O 1.73, O 1.80, O 1.81, O 2.09", "next_site_eV": 0.86, "neighbours_there_Å": "O 1.78, O 1.84, O 1.85, O 1.90, O 1.95", "guest_moves_Å": 1.9, "film's_largest_move_Å": 1.4, "lesser_sites_passed": 1}, {"top_eV": 2.27, "neighbours_at_the_top_Å": "O 1.71, O 1.79, O 1.87, O 1.93", "next_site_eV": 1.59, "neighbours_there_Å": "O 1.67, O 1.77, O 1.79, O 1.80", "guest_moves_Å": 2.7, "film's_largest_move_Å": 1.6, "lesser_sites_passed": 2}], "film's_bonds_changed_at_the_end": {"broken": {"Hf–O": 5}, "made": {"Hf–O": 3}}, "lasting_change_in_the_film_eV": 1.56}}}, "doubts": ["Some of these results are doubtful; see the notes after them."], "notes_on_the_results": {"doubts": ["The search in cell 1 was still finding lower chains or sites near its end.", "In cell 3 the guest leaves the film damaged, so a lower way probably exists, which may be a collective one."]}, "run_times": ["further relaxations at one charge, in r²SCAN at the searches' cutoff, in our DFT code, 3 runs (109 atoms): 90 to 110 s each on one H100.", "a stretch of the search for hops, in r²SCAN at the searches' cutoff, in our DFT code, 8 runs (109 atoms): 433 to 1,624 s each on one H100.", "searches for saddles and their ends with a learned potential, and not DFT, 6 runs (109 atoms): 561 to 758 s each on one shared H100.", "saddles from proposed paths, in r²SCAN at the searches' cutoff, in our DFT code, 3 runs (109 atoms): 114 to 125 s each on one H100.", "bands that could complete a lower chain, in r²SCAN at the searches' cutoff, in our DFT code, 4 runs (109 atoms): 17 to 43 s each on one H100.", "single points in r²SCAN, with the search for lower states, in our DFT code, 12 runs (108 to 109 atoms): 110 to 719 s each on 8 vCPUs (AMD EPYC, AMD EPYC 9755, Intel Xeon).", "single points in r²SCAN, then r²SCAN+rVV10, then PBEsol, with the search for lower states, in our DFT code, 7 runs (109 atoms): 127 to 412 s each on 8 vCPUs (AMD EPYC, AMD EPYC 9755, Intel Xeon).", "single points in HSE06, then DD-PBE0, with the search for lower states, in our DFT code, 7 runs (109 atoms): 18 to 29 s each on one H100.", "relaxations of the film with the guest taken out, in r²SCAN at the searches' cutoff, in our DFT code, 3 runs (108 atoms): 401 to 825 s each on 4 vCPUs (AMD EPYC, AMD EPYC 9755).", "single point with r²SCAN, then the RPA, in our DFT code, 2 runs (109 atoms): 48 to 71 s each on one H100."]}